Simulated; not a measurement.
{"formula": "LiBa3Ru2O9", "space_group": "Cmcm", "property": "magnetic ordering temperature, exchange couplings and magnons", "method": {"name": "r²SCAN linear response, with a classical Monte Carlo", "program": "The DFT code and UppASD 6.0.2"}, "notes": ["These values belong to the calculated collinear order, which may well not be the real one, and another order would have others.", "The spins are turned slightly, with all the electrons free to relax, and the energy is mapped on E = −Σ J e·e over pairs of unit vectors, so a positive J favours parallel spins.", "The magnons are from linear spin-wave theory without anisotropy.", "The Curie–Weiss temperature is much rougher than an ordering temperature, and can have the wrong sign where couplings compete.", "A coupling's neighbours are the number of such pairs that an atom of its first site has, on average.", "With the same couplings, quantum spins S would have mean-field and Curie–Weiss temperatures (S + 1)/S times as large as these classical ones.", "An element's sites are numbered as they come in the structure.", "The remaining notes are on the crystal's structure and ground state.", "r²SCAN can choose the wrong magnetic order, or give one to a crystal that really has none."], "caution": "The crystal's structure or ground state is in some doubt; see the notes after the results.", "structure": {"cell": {"a": 5.774, "b": 10.067, "c": 14.117}, "sites": [["Li", "4a", 0, 0, 0], ["Ba", "4c", 0, 0.0129, 0.25], ["Ba", "8f", 0, 0.325, 0.5905], ["Ru", "8f", 0, 0.3452, 0.1514], ["O", "4c", 0, 0.4952, 0.25], ["O", "8f", 0, 0.1854, 0.083], ["O", "8g", 0.2212, 0.2692, 0.25], ["O", "16h", 0.2418, 0.4207, 0.0856]], "relaxed_in": "r²SCAN", "starting_structure": "a measured one from the Crystallography Open Database"}, "values": {"neel_temperature_K": 184, "mean_field_temperature_K": 310, "curie_weiss_temperature_K": -33, "model_keeps_the_order": true, "magnon_bandwidth_meV": 101, "fastest_magnon_speed_km_per_s": 23, "slowest_magnon_speed_km_per_s": 12, "mean_spins_with_what_they_induce_μB": {"Ru": 2.31}, "chief_couplings": [{"pair": "Ru–Ru", "distance_Å": 2.78, "neighbours": 1, "spins": "opposed", "J_meV": -10.5}, {"pair": "Ru–Ru", "distance_Å": 5.29, "neighbours": 1, "spins": "parallel", "J_meV": 35.7}, {"pair": "Ru–Ru", "distance_Å": 5.5, "neighbours": 2, "spins": "opposed", "J_meV": -13.9}, {"pair": "Ru–Ru", "distance_Å": 5.77, "neighbours": 2, "spins": "parallel", "J_meV": -1.5}, {"pair": "Ru–Ru", "distance_Å": 5.8, "neighbours": 4, "spins": "opposed", "J_meV": -0.9}, {"pair": "Ru–Ru", "distance_Å": 6.44, "neighbours": 4, "spins": "parallel", "J_meV": 0.7}]}, "ground_state": {"method": "r²SCAN", "program": "dft", "energy_above_hull_meV_per_atom": 0, "magnetic_order": "antiferromagnetic", "kind_of_order_is_decided_in_this_method": false}, "notes_on_the_results": {"notes": ["In this calculation it is an insulator, with a gap of 0.18 eV. That is judged on a k-mesh, between whose points so narrow a gap may close. The moments on O2 (0.27 μB) and O4 (0.16 μB) count as induced, and not as spins. Induced moments are by Hirshfeld's partitioning.", "All of one atom's couplings add up to: Ru +80.1 meV. In such a sum each counts as positive where it favours this order. The model fades them out between 7 and 14 Å, and each sum is of the faded ones, though the chief couplings are given whole. In the model, parallel spins lie 44 meV per spin above this order, with the structure held.", "In the model this order is stable against every small turn, so no spiral, canting or other order lies lower.", "The response is on a k-mesh of 54 points, with a smearing of 0.05 eV. The DFT code warned that this smearing is too wide for a gap on that mesh, so the couplings may be far from those at 0 K.", "Moments on 4d and 5d elements, here Ru, often shrink when they're turned far, which this model leaves out.", "The remaining notes are on the crystal's structure and ground state.", "The crystal's relaxation began in space group P6_3/mmc with 30 atoms in the primitive cell, and didn't keep that symmetry.", "The magnetic order is undecided, since the states that were compared may fill their orbitals differently.", "Against the structure on which the magnetic orders were first compared, the lowest one's relaxation shifts atoms by up to 0.13 Å.", "Without a U, the gap in r²SCAN of a compound with moments on an open d shell can be several times too narrow.", "The ground state leaves out spin–orbit coupling, which is strong on Ru, and can change or remove the moments, and with them the order and any gap."]}, "run_times": {"this_property": ["r²SCAN single point (60 atoms, 24 k-points, spin-polarised, light settings): 15 s on 16 vCPUs (AMD EPYC).", "r²SCAN single point with exchange couplings (60 atoms, 54 k-points, spin-polarised): 12 min on 16 vCPUs (Intel Xeon).", "UppASD, classical Heisenberg Monte Carlo temperature scan with the model's ground state and spin waves (8 spins and 428 couplings per cell, supercells of some thousands of spins): 2.5 min on 2 vCPUs (AMD EPYC).", "Together these used 3.3 vCPU-hours."]}}